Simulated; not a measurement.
{"formula": "Ti5Zn2Sn", "space_group": "I4/mmm", "property": "optical response and colour of a metal", "method": {"name": "r²SCAN", "program": "dft", "known_error": "In our tests on 21 metals, its reflectance near 633 nm missed the measured one by 4 percentage points in the median, but by 19 to 28 in copper, TiN and AuAl₂, and in an earlier test by 38 in VN."}, "notes": ["The spectrum is that of independent particles, without local fields or spin–orbit coupling. The free electrons' damping isn't calculated, but taken as 0.1 eV. The transitions between bands are smeared by 0.1 eV, and their lifetimes, which would smooth peaks and dips, are left out.", "A reflectance is a flat surface's at normal incidence, and the colour is that of its mirror reflection in daylight. They and ε are means over polarisations. The film is free-standing and has that mean ε, and the sunlight is AM1.5G. The sphere is far smaller than the wavelength, and a value for a range is a mean over photon energy.", "These are the figures of the magnetic order that is given, and can change much with that order. The plasma energy and colour can be far off if the moments are false.", "The lowest plasmon is taken as the first energy at which ε₁ rises through zero with an ε₂ under 2, or under 5 if that zero is sharp. The strongest peak of energy loss can lie far higher. Over 8 eV ε₁ often grazes zero, so the plasmon can be many eV wide, and another zero could have counted. Its energy hasn't been tested against measurement.", "The remaining notes are on the crystal's structure and ground state.", "r²SCAN can give a metal moments that are too large, or that the real one lacks, and can choose the wrong order."], "caution": "The crystal's structure or ground state is in some doubt; see the notes after the results.", "values": {"unscreened_plasma_energy_of_free_electrons_eV": 3.16, "least_unscreened_plasma_energy_over_polarisations_eV": 2.35, "polarisation_of_plasmon_and_onset": "across c", "lowest_plasmon_eV": 15.58, "interband_onset_eV": null, "reflectance_percent": {"450 nm": 49, "550 nm": 52, "633 nm": 52, "650 nm": 53}, "permittivity_at_633_nm": {"ε1": 0.31, "ε2": 18}, "interband_ε2": {"0.5 eV": 46, "0.75 eV": 47, "1 eV": 41, "1.25 eV": 28, "1.5 eV": 24, "2 eV": 18, "3 eV": 14, "5 eV": 7.6}, "colour_CIELAB": {"L*": 77, "a*": -1, "b*": 3, "C*": 3}, "sunlight_absorbed_by_an_opaque_piece_percent": 43, "daylight_through_a_10_nm_film_percent": 25, "width_of_hyperbolic_range_eV": 0.0, "absorption_of_a_small_sphere_in_water_um2_per_um3": {"400 to 700 nm": 16, "700 to 1350 nm": 5.4}, "mean_interband_ε2_from_800_to_2500_nm": 37}, "structure": {"cell": {"a": 4.043, "c": 16.431}, "sites": [["Ti", "2a", 0, 0, 0], ["Ti", "8g", 0, 0.5, 0.1342], ["Zn", "4e", 0, 0, 0.2498], ["Sn", "2b", 0, 0, 0.5]], "relaxed_in": "r²SCAN", "starting_structure": "a calculated one from the Alexandria database"}, "ground_state": {"method": "r²SCAN", "program": "dft", "energy_above_hull_meV_per_atom": 25, "magnetic_order": "ferrimagnetic", "kind_of_order_is_decided_in_this_method": false}, "notes_on_the_results": {"notes": ["The free electrons' plasma energy is 3.16 eV (3.5 across c and 2.4 along c). The plasmon is given for light polarised across c, where the crystal conducts best. That polarisation's ε₁ first rises through zero at 0.66 eV, but with an ε₂ of 46 that is too damped to count as a plasmon. The lowest zero that is sharp, or has little loss, is the plasmon at 15.58 eV.", "Up to 8 eV, the mean ε₂ of the transitions between bands has a local peak of 10 at 6.0 eV. For light polarised across c, the ε₂ of the transitions between bands is already over 1 at 0.3 eV, the lowest energy that is looked at, so no onset is given. A clear window, in which it stays under 1 just above the plasmon, is looked for only where the plasmon lies under 5 eV.", "At 633 nm, by axis, ε is 2.4 + 18i across c and −3.8 + 18i along c. Depending on the polarisation, it reflects 50% across c and 56% along c, a contrast of 6 points.", "The absorption of a small sphere of it in water has no strong, clear peak between 0.5 and 5 eV, but rises to 51 μm² per μm³ by 5 eV. The sphere's plasmon needs ε₁ near −3.5 and a small ε₂.", "From 3.45 eV to 4.47 eV, ε₁ is negative for one polarisation and positive for another, and that is the widest of several such stretches. But to count as hyperbolic it has to be larger in size than ε₂ in both, and no such range is 0.05 eV wide. Within that stretch it comes nearest at 4.22 eV, where ε is −1.7 + 7.6i across c and 1.8 + 7.8i along c.", "The remaining notes are on the crystal's structure and ground state.", "The magnetic order is undecided, since the lowest states are too close to rank with confidence."]}, "run_times": {"this_property": ["r²SCAN single point with independent-particle optics (8 atoms, 784 k-points, 392-point k-mesh for the optics, 117 bands, k·p interpolation between the k-points, spin-polarised): 1.9 min on 4 vCPUs (AMD EPYC)."]}}